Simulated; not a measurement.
{"formula": "KNa2LiRh2O6", "space_group": "C2/m", "property": "refractive index and optical absorption", "method": {"name": "r²SCAN by independent particles, moved to HSE06's gap, without excitons, local fields, phonons or spin–orbit coupling", "program": "dft", "known_error": "Our tests don't cover a spectrum that fails its checks."}, "notes": ["Optical spectrum by independent particles, in the DFT code with r²SCAN, without excitons, local fields, phonons or spin–orbit coupling. Every transition is moved up by 1.42 eV, which makes the least direct gap 1.53 eV, as in HSE06. That is also its band gap.", "The remaining notes are on the crystal's structure and ground state.", "r²SCAN can choose the wrong magnetic order, or give one to a crystal that really has none."], "caution": "Some of these results are doubtful; see the notes after them.", "structure": {"cell": {"a": 5.361, "b": 9.312, "c": 5.713, "beta": 108.44}, "sites": [["K", "2a", 0, 0, 0], ["Na", "4g", 0, 0.3419, 0], ["Li", "2d", 0, 0.5, 0.5], ["Rh", "4h", 0, 0.17, 0.5], ["O", "4i", 0.2312, 0, 0.6777], ["O", "8j", 0.2416, 0.3127, 0.6994]], "relaxed_in": "r²SCAN", "starting_structure": "a calculated one from the Open Quantum Materials Database"}, "values": {"refractive_index_at_589_nm": null, "onset_of_direct_absorption_at_1_per_μm_eV": null}, "ground_state": {"method": "r²SCAN", "program": "dft", "energy_above_hull_meV_per_atom": 32, "magnetic_order": "antiferromagnetic"}, "notes_on_the_results": {"notes": ["The unshifted direct gap is under 0.15 eV. The dipoles grow as one over that gap, and a shift doesn't shrink them, so the absorption near the edge can be far too high. So none of the figures in these notes is given as a value.", "The transition across r²SCAN's least direct gap is forbidden or nearly so: its Kane energy 2|p|²/m is under 0.01 eV. No transition at that point up to 3.0 eV higher has a mean Kane energy of 1 eV.", "Averaged over polarisations, absorption reaches 1 per μm (10⁴ cm⁻¹) at 1.53 eV, which is at the band gap of 1.53 eV, and 10 per μm at 1.90 eV. At 589 nm (2.10 eV) it is 21 per μm.", "Some polarisation reaches 1 per μm at 1.53 eV, and at 1.63 eV all of them do, a spread of 0.10 eV. The first polarisation lies nearly perpendicular to the ab plane and the last along b, 90° apart.", "Up to 9 eV, the mean ε₂, smoothed by 0.1 eV, has peaks of 4.8 at 2.0 eV, 5.9 at 2.6 eV, 3.6 at 4.5 eV and 9.0 at 6.8 eV.", "With the ions held, the mean permittivity is 6.13 in the static limit, for a long-wave index of 2.48 and a birefringence of 0.562. At 589 nm the mean refractive index is 2.35 (1.94 at 7° from a, 2.33 nearly perpendicular to the ab plane and 3.16 along b), with a birefringence of 1.226. That photon's energy lies above the direct gap, so the index there is the real part of a complex one, and can change fast with the wavelength. The mean index doesn't rise from 656 nm to 486, where it is 3.18 and 2.86, so it has no Abbe number.", "Sunlight (AM1.5G) offers 28.0 mA/cm² above the band gap of 1.53 eV, of which a film 500 nm thick on a mirror, with no reflection at its front, absorbs 27.3. With only the radiative loss of a perfect absorber with that gap, the film's efficiency would be 31.0%.", "The shift exceeds the gap that it corrects, so the strength of the absorption near the edge is uncertain. In a magnet one shift for all transitions is crude, and those within an ion's own shell, which colour many such crystals, are missing.", "HSE06 can hold up moments and open a false gap in a compound of a 4d or 5d metal that is really a metal, as many ruthenates and molybdates are.", "The remaining notes are on the crystal's structure and ground state.", "Without a U, the gap in r²SCAN of a compound with moments on an open d shell can be several times too narrow.", "The ground state leaves out spin–orbit coupling, which is strong on Rh, and can change or remove the moments, and with them the order and any gap."]}, "run_times": {"this_property": ["HSE06 single point with band energies (24 atoms, 36 k-points, bands at 4 k-points, spin-polarised): 57 s on 16 vCPUs (Intel Xeon).", "r²SCAN single point with independent-particle optics (24 atoms, 144 k-points, 183 bands, k·p interpolation between the k-points, spin-polarised): 94 s on 16 vCPUs (Intel Xeon).", "r²SCAN single point with independent-particle optics (24 atoms, 144 k-points, 1 k-point for the optics, 48 empty bands, spin-polarised): 28 s on 16 vCPUs (Intel Xeon).", "Together these used 48 vCPU-minutes."]}}